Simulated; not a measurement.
{"material": "amorphous SiO₂/largely crystalline HfO₂ with an oxide layer of 75% Al and 25% Gd", "family": "dipole layers between amorphous silica and largely crystalline hafnia", "design": {"dopant": "Al", "codopant": "Gd", "share": 25}, "added_cations_1e14_per_cm2": {"Al": 5.44, "Gd": 1.81}, "method": "Learned potentials made this structure. NEP89 quenched the two films, and PET-MAD relaxed them, and then, with every mass set to 25 u, melted the middle of the stack at 5000 K, held it at 3200 K for 4.5 ps, cooled it to 1400 K in 9 ps and then to 100 K, and relaxed it. r²SCAN in VASP at 420 eV (PAW, Γ point, dipole correction) then relaxed it for up to 12 steps, towards 0.12 eV/Å. Atoms tagged 0 stayed where the potentials put them, and those tagged 2 moved as one body. A threshold shift is the vacuum step of a blank, which is the same stack with a layer of HfO₂, less this stack's. The learned potential is poor for open 4f shells, so it melted Y in place of Gd, and only the DFT relaxation tells the two apart. There Gd is trivalent, with its 4f electrons held in the core, so their levels are left out of the gap. Our DFT code has no PAW file of Eu, Gd or Yb with 4f in the core, so VASP calculated these cells. The undoped ones are our DFT code's.", "check_against_measurements": "This method missed its check: for six elements, differences between mean shifts were 0.32 V off, where 0.25 was allowed and predicting no change gives 0.44. That supports a large change's direction, and not its size. The other quantities are unchecked. Measured with Al alone, in other stacks: +40 mV for each 10¹⁴/cm² (Suarez-Segovia et al., IEEE Electron Device Letters), and +0.12 V for 0.56 nm of its oxide (Zheng et al., IEEE Transactions on Electron Devices, 2022). Measured with Gd alone, in other stacks: about −0.35 V from a cap of unknown dose, though +0.11 V without the gate's silicon overlayer (Caraveo-Frescas et al., Applied Physics Letters, 2012).", "limits": "There is no silicon channel, gate metal or fixed charge, and the layer was put at the interface by hand. The potentials have no explicit long-range electrostatics. PET-MAD's energies favour large dipoles more than r²SCAN's do, so it probably exaggerates differences between layers. The slab's free faces can set its gap. The melt's height is fixed by an assumed volume for each oxide, which the added thickness mostly repeats.", "note": "This is one small glass. Its step scatters from glass to glass by 0.6 to 1.2 V, depending on the layer, so only the mean of many is a prediction. A state's shares are of its weight inside VASP's PAW spheres, and another division would give other shares.", "zero_of_the_shifts": "The blank only adds HfO₂ to HfO₂, which should shift nothing, yet its vacuum step lies 0.26 ± 0.05 V from that of the stack with no layer, for an unknown cause. So the zero of these shifts is unsure by about that much, and those from the blank were mostly more negative than the measured ones. This layer's mean shift is negative from the blank and positive from the stack with no layer, so the calculation doesn't show which way it moves a threshold.", "threshold_shift_of_all_cells_V": {"mean": -0.094, "standard_error": 0.076, "cells": 127, "mean_from_the_stack_with_no_layer": 0.171}, "r2SCAN": {"vacuum_step_hafnia_less_silica_eV": -2.002, "slab_gap_eV": 3.72, "highest_filled_state_shares": {"Si": 0.0, "O": 0.97, "Hf": 0.02, "Al": 0.0, "Gd": 0.01}, "lowest_empty_state_shares": {"Si": 0.0, "O": 0.14, "Hf": 0.86, "Al": 0.0, "Gd": 0.0}, "threshold_shift_V": 0.224, "largest_force_left_eV_per_angstrom": 0.211, "dopants": {"Al": {"effective_coordination_number": 3.79, "oxygen_bond_angstrom": 1.761, "share_of_its_oxygens_on_Si": 0.33, "share_of_its_oxygens_on_Hf": 0.76}, "Gd": {"effective_coordination_number": 5.61, "oxygen_bond_angstrom": 2.341, "share_of_its_oxygens_on_Si": 0.58, "share_of_its_oxygens_on_Hf": 0.67}}, "Si_O_Si_bridges": 39, "oxygens_on_one_Si": 18, "O_O_bonds": 0}, "structure_from_the_learned_potentials": {"cell_angstrom": [10.5, 10.5, 29.0], "elements": "Si O O Si O O O O O O O O O O Si O O O O Si O Si O Si O O O Si O O Si O Si Si O O O O O Si O O Si Si Si Si Si O O O O O O Si Si O O O Si Si Si Si O O O O O O Si Si O O O O O Hf O O Hf Hf O O O Hf Hf O Hf O Hf O O Hf O O O O O O O O O O Hf Hf O Hf O Hf Hf Hf O O Hf O O O O O O O O Hf O O O O O O Hf O O Hf O Hf Hf O Hf O Hf Hf Hf O O O O O Al Al O Al Gd Gd O Al Al O O O O Al O O O O", "tags": "01100000110010110111111101010010011001101110101111100110110000110000011012222112121222122211122222122121112111112111221112112121122211112221212211111111111111111111", "positions_angstrom": [[5.218, 5.362, 8.119], [9.029, 6.235, 12.839], [8.148, 3.689, 9.223], [4.324, 3.213, 6.23], [1.137, 1.319, 6.046], [6.629, 0.207, 6.249], [0.399, 10.289, 8.2], [4.559, 6.758, 7.56], [2.547, 4.658, 9.822], [4.74, 1.768, 13.995], [2.836, 3.386, 5.588], [2.194, 7.564, 6.776], [0.896, 8.709, 10.209], [7.838, 1.337, 8.366], [1.737, 3.211, 9.541], [9.3, 5.699, 10.321], [4.456, 1.588, 6.359], [8.815, 9.039, 9.535], [8.09, 9.58, 11.911], [9.869, 2.277, 13.972], [5.427, 5.343, 9.7], [4.645, 9.703, 9.567], [3.74, 10.123, 10.816], [5.765, 4.208, 10.83], [0.028, 6.51, 5.628], [7.531, 6.289, 16.667], [10.154, 7.907, 7.781], [8.177, 5.934, 11.467], [5.563, 3.87, 5.354], [4.366, 4.037, 7.653], [1.981, 0.069, 15.878], [4.326, 9.26, 6.408], [7.028, 4.199, 6.056], [9.475, 4.58, 9.162], [7.399, 7.268, 11.059], [3.38, 8.829, 8.772], [7.637, 2.713, 6.264], [6.087, 9.12, 10.07], [4.382, 4.179, 11.726], [1.472, 2.885, 6.325], [3.003, 6.567, 11.696], [6.085, 2.719, 10.214], [7.602, 8.784, 10.578], [0.607, 7.782, 6.458], [2.958, 4.978, 11.352], [0.201, 0.11, 6.579], [2.513, 7.253, 13.157], [7.062, 4.765, 11.625], [1.887, 4.35, 12.398], [9.305, 1.905, 15.44], [5.414, 9.656, 14.205], [1.792, 2.91, 7.916], [9.182, 0.542, 6.268], [8.298, 0.658, 12.223], [7.578, 2.262, 9.668], [9.522, 5.233, 7.677], [0.841, 2.989, 14.207], [2.202, 2.186, 10.676], [10.381, 8.952, 9.013], [7.81, 1.194, 6.764], [5.103, 0.162, 6.8], [3.623, 8.076, 7.347], [0.162, 3.634, 9.651], [8.35, 1.495, 10.849], [5.194, 0.178, 8.408], [0.514, 9.245, 5.744], [6.644, 5.122, 7.351], [0.252, 3.848, 5.852], [9.777, 5.136, 6.09], [5.897, 0.704, 14.21], [3.979, 4.119, 15.481], [8.309, 4.967, 5.368], [2.308, 1.058, 17.209], [5.385, 8.51, 21.821], [5.386, 5.791, 21.637], [1.889, 7.045, 23.218], [1.888, 5.792, 21.637], [3.69, 9.731, 19.815], [8.884, 5.76, 19.538], [5.383, 1.79, 23.21], [7.124, 10.293, 19.964], [3.634, 0.497, 23.575], [5.133, 7.576, 16.389], [7.134, 9.627, 22.107], [0.136, 4.382, 22.124], [1.883, 3.265, 21.828], [8.199, 6.908, 14.652], [7.132, 2.937, 23.644], [8.882, 1.79, 23.213], [8.885, 3.268, 21.831], [8.25, 1.315, 17.735], [5.392, 5.37, 15.766], [8.038, 8.717, 15.686], [7.134, 8.191, 23.64], [1.879, 0.541, 21.623], [8.889, 5.796, 21.643], [8.882, 0.543, 21.624], [1.887, 8.512, 21.82], [5.529, 9.743, 17.867], [0.133, 2.936, 23.646], [5.384, 0.539, 21.623], [3.496, 1.756, 19.449], [3.635, 4.38, 22.117], [1.951, 0.552, 19.284], [0.084, 4.48, 20.053], [5.35, 5.613, 19.482], [3.637, 8.193, 23.639], [1.871, 5.586, 19.446], [5.262, 0.593, 19.374], [3.747, 8.52, 17.995], [0.4, 10.09, 15.997], [2.944, 6.77, 18.386], [5.386, 7.043, 23.219], [9.176, 9.44, 17.994], [5.084, 4.842, 17.718], [5.59, 2.033, 17.983], [7.132, 0.495, 23.579], [3.638, 5.748, 23.592], [6.807, 0.833, 15.619], [9.237, 4.322, 17.962], [0.146, 1.739, 19.134], [3.636, 9.628, 22.103], [7.139, 4.747, 19.965], [2.241, 8.775, 12.706], [7.136, 5.748, 23.597], [3.626, 4.681, 20.033], [8.886, 8.514, 21.829], [0.078, 9.787, 20.026], [8.937, 0.441, 19.438], [5.386, 3.264, 21.825], [0.143, 5.749, 23.6], [1.882, 1.79, 23.211], [5.407, 7.48, 18.93], [6.901, 8.136, 17.573], [8.976, 0.036, 16.144], [9.484, 5.392, 15.244], [0.137, 9.63, 22.105], [0.13, 0.495, 23.58], [8.888, 7.047, 23.225], [0.183, 4.855, 13.505], [7.135, 4.382, 22.122], [0.173, 6.899, 19.102], [3.633, 2.937, 23.64], [0.14, 8.193, 23.639], [1.754, 9.21, 18.29], [3.748, 7.161, 14.198], [0.124, 3.404, 18.603], [0.16, 8.594, 18.678], [6.998, 3.746, 16.138], [4.398, 8.547, 15.014], [2.838, 2.25, 13.065], [3.611, 3.069, 17.383], [6.527, 6.142, 14.246], [6.895, 2.114, 16.812], [2.32, 9.149, 11.043], [9.678, 0.892, 13.081], [7.962, 7.378, 19.08], [2.237, 0.74, 14.478], [7.031, 1.064, 13.095], [8.414, 4.709, 16.467], [3.121, 9.3, 16.081], [1.67, 4.059, 18.089], [1.2, 6.561, 13.775], [9.187, 3.498, 13.158]]}, "structure_after_r2SCAN": {"cell_angstrom": [10.5, 10.5, 29.0], "elements": "Si O O Si O O O O O O O O O O Si O O O O Si O Si O Si O O O Si O O Si O Si Si O O O O O Si O O Si Si Si Si Si O O O O O O Si Si O O O Si Si Si Si O O O O O O Si Si O O O O O Hf O O Hf Hf O O O Hf Hf O Hf O Hf O O Hf O O O O O O O O O O Hf Hf O Hf O Hf Hf Hf O O Hf O O O O O O O O Hf O O O O O O Hf O O Hf O Hf Hf O Hf O Hf Hf Hf O O O O O Al Al O Al Gd Gd O Al Al O O O O Al O O O O", "tags": "01100000110010110111111101010010011001101110101111100110110000110000011012222112121222122211122222122121112111112111221112112121122211112221212211111111111111111111", "positions_angstrom": [[5.218, 5.362, 8.119], [8.913, 6.326, 12.742], [8.089, 3.701, 9.204], [4.324, 3.213, 6.23], [1.137, 1.319, 6.046], [6.629, 0.207, 6.249], [0.399, 10.289, 8.2], [4.559, 6.758, 7.56], [2.466, 4.685, 9.734], [4.464, 1.846, 14.274], [2.836, 3.386, 5.588], [2.194, 7.564, 6.776], [0.9, 8.734, 10.225], [7.838, 1.337, 8.366], [1.685, 3.216, 9.512], [9.275, 5.658, 10.32], [4.456, 1.588, 6.359], [8.825, 9.065, 9.572], [7.921, 9.616, 11.925], [9.632, 2.434, 13.991], [5.367, 5.364, 9.7], [4.611, 9.719, 9.556], [3.711, 10.188, 10.797], [5.678, 4.209, 10.807], [0.028, 6.51, 5.628], [7.255, 6.436, 16.424], [10.154, 7.907, 7.781], [8.087, 5.939, 11.384], [5.563, 3.87, 5.354], [4.366, 4.037, 7.653], [1.667, 0.12, 15.524], [4.326, 9.26, 6.408], [7.028, 4.199, 6.056], [9.439, 4.556, 9.14], [7.341, 7.266, 10.926], [3.38, 8.829, 8.772], [7.637, 2.713, 6.264], [6.045, 9.138, 10.058], [4.263, 4.208, 11.676], [1.472, 2.885, 6.325], [2.92, 6.603, 11.599], [6.019, 2.734, 10.173], [7.556, 8.804, 10.546], [0.607, 7.782, 6.458], [2.844, 5.017, 11.258], [0.201, 0.11, 6.579], [2.4, 7.218, 13.053], [6.976, 4.772, 11.59], [1.69, 4.482, 12.272], [9.155, 2.204, 15.518], [5.151, 9.734, 13.972], [1.792, 2.91, 7.916], [9.182, 0.542, 6.268], [7.968, 0.709, 12.217], [7.526, 2.274, 9.647], [9.522, 5.233, 7.677], [0.64, 3.112, 14.138], [2.159, 2.244, 10.692], [10.381, 8.952, 9.013], [7.81, 1.194, 6.764], [5.103, 0.162, 6.8], [3.623, 8.076, 7.347], [0.099, 3.574, 9.619], [8.284, 1.53, 10.87], [5.194, 0.178, 8.408], [0.514, 9.245, 5.744], [6.644, 5.122, 7.351], [0.252, 3.848, 5.852], [9.777, 5.136, 6.09], [5.616, 0.77, 14.057], [3.578, 4.3, 14.94], [8.309, 4.967, 5.368], [1.982, 1.132, 16.825], [5.027, 8.691, 21.423], [5.028, 5.972, 21.238], [1.53, 7.227, 22.82], [1.529, 5.973, 21.238], [3.377, 9.888, 19.459], [8.537, 5.917, 19.145], [5.025, 1.971, 22.812], [6.774, 10.415, 19.598], [3.275, 0.678, 23.176], [4.862, 7.746, 16.131], [6.776, 9.809, 21.708], [-0.223, 4.564, 21.726], [1.524, 3.446, 21.43], [7.973, 7.05, 14.476], [6.773, 3.119, 23.246], [8.524, 1.971, 22.814], [8.526, 3.45, 21.433], [7.861, 1.46, 17.483], [4.937, 5.619, 15.32], [7.766, 8.854, 15.42], [6.776, 8.373, 23.242], [1.52, 0.723, 21.225], [8.531, 5.978, 21.244], [8.523, 0.724, 21.225], [1.529, 8.693, 21.422], [5.186, 9.894, 17.516], [-0.226, 3.118, 23.247], [5.025, 0.72, 21.224], [3.156, 1.879, 19.05], [3.276, 4.561, 21.718], [1.611, 0.699, 18.903], [-0.255, 4.622, 19.67], [4.956, 5.727, 19.051], [3.278, 8.375, 23.241], [1.523, 5.698, 19.042], [4.926, 0.756, 18.991], [3.446, 8.651, 17.697], [0.102, 10.145, 15.648], [2.678, 6.895, 18.084], [5.028, 7.225, 22.821], [8.892, 9.631, 17.638], [4.664, 5.024, 17.248], [5.238, 2.163, 17.569], [6.773, 0.677, 23.181], [3.28, 5.93, 23.193], [6.712, 0.925, 15.3], [8.844, 4.421, 17.67], [-0.173, 1.865, 18.764], [3.278, 9.81, 21.704], [6.762, 4.941, 19.566], [2.3, 8.788, 12.724], [6.778, 5.93, 23.198], [3.264, 4.814, 19.662], [8.528, 8.696, 21.43], [-0.256, 9.924, 19.663], [8.6, 0.586, 19.091], [5.027, 3.446, 21.427], [-0.215, 5.931, 23.202], [1.523, 1.971, 22.813], [5.119, 7.616, 18.625], [6.604, 8.295, 17.297], [8.715, 0.203, 15.831], [9.254, 5.517, 15.087], [-0.222, 9.812, 21.706], [-0.228, 0.677, 23.182], [8.53, 7.228, 22.827], [-0.004, 4.973, 13.417], [6.776, 4.564, 21.724], [-0.146, 7.02, 18.698], [3.274, 3.119, 23.242], [-0.218, 8.374, 23.24], [1.451, 9.328, 17.971], [3.63, 7.056, 14.118], [-0.224, 3.528, 18.21], [-0.161, 8.73, 18.324], [6.658, 3.868, 15.773], [4.108, 8.646, 14.747], [2.695, 2.47, 13.022], [3.275, 3.138, 16.84], [6.32, 6.309, 13.987], [6.598, 2.26, 16.473], [2.289, 9.252, 11.07], [9.14, 0.939, 13.371], [7.705, 7.602, 18.785], [1.9, 0.777, 14.103], [6.52, 1.148, 12.746], [8.054, 4.809, 16.169], [2.798, 9.359, 15.747], [1.323, 4.189, 17.688], [1.052, 6.643, 13.687], [9.015, 3.585, 13.048]]}, "run_times": ["melt and quench of 2 cells with the learned potential PET-MAD, 64 runs (164 atoms): 2,095 to 5,584 s each on 4 vCPUs (AMD EPYC, Intel Xeon).", "r²SCAN relaxation in VASP, 128 runs (164 atoms): 663 to 18,390 s each on 16 vCPUs (AMD EPYC, Intel Xeon).", "HSE06 single point in VASP, 4 runs (164 atoms): 1,049 to 1,639 s each on 16 vCPUs (AMD EPYC, Intel Xeon)."]}